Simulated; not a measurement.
{"material": "amorphous Al₀.₅Sn₀.₅O₁.₀₇N₀.₄₆ on Si", "family": "amorphous insulators on silicon, germanium and other cubic channels", "design": {"channel": "Si", "host": "Al", "guest": "Sn", "share": 0.5, "nitrogen": 0.3}, "what": "one cell of amorphous Al₀.₅Sn₀.₅O₁.₀₇N₀.₄₆", "formula": "Al24Sn24N22O51", "method": "Quenched from the melt with the learned potential PET-MAD, which also gave the vibrations, and relaxed with its cell in r²SCAN (our DFT code). The gap with vibrations is from one snapshot, so its difference from the gap at rest is noisy. A gap is at Γ. It passes over one filled level for every 20 anions, and up to as many empty ones that are spread over fewer than ten atoms. The optical permittivity is from r²SCAN in VASP.", "check_against_measurements": {"summary": "This method failed its check, against internal photoemission from one group on 12 channels and photoemission from seven groups on silicon. Between channels, a change in the insulator's conduction edge over the channel's valence edge was 0.68 eV off (root mean square), where 0.5 was allowed and predicting no change gives 0.70. A change of insulator was 0.69 eV off for electrons, against 0.64, and 0.87 for holes, against 0.92. Without silica, both were about twice as far off as predicting no change. Against internal photoemission, the conduction edges of insulators other than silica lay 0.5 eV too low on silicon, on average, and 0.5 eV too high on germanium. Barriers for holes were 0.7 eV too high on average, and Al₂O₃'s and HfO₂'s on silicon 0.9 to 2.3 eV too high. Nine of the alloy channels weren't compared, SiGe among them. The channel's gap, which the barrier for electrons subtracts, is unchecked, as are the density, the permittivity and the bonds.", "properties": {}}, "caveats": ["By our own rule, a cell is partly crystallised if its cations' strongest Bragg peak is over half a perfect crystal's. Glassy ones have 0.15 to 0.4 of it, and some lie between.", "The hybrid's gaps of these glasses can miss those of real films by about 2 eV either way. Silica's is 9.9 eV against a measured 8.9 (Afanas'ev and Stesmans, 2000)."], "quench_ps": 14.4, "partly_crystallised": false, "density_g_cm3": 4.663, "optical_permittivity_zz": 4.762, "gap_ev": {"r2scan": 2.287, "hse06": 2.841, "dielectric_dependent_pbe0": 3.264, "dielectric_dependent_pbe0_with_vibrations": 3.096}, "cations": {"Al": {"anions_around": 4.167, "median_bond_angstrom": 1.81}, "Sn": {"anions_around": 4.667, "median_bond_angstrom": 2.068}}, "largest_force_left_ev_angstrom": 0.041, "structure_from_learned_potential": {"lattice_angstrom": [[11.727, 0.0, 0.0], [0.0, 11.727, 0.0], [0.0, 0.0, 11.727]], "sites_fractional": [["O", 0.6751, 0.2103, 0.249], ["O", 0.7515, 0.3122, 0.8653], ["O", 0.1808, 0.3455, 0.3335], ["O", 0.5453, 0.8559, 0.0351], ["Al", 0.5075, 0.4619, 0.3865], ["O", 0.0731, 0.2447, 0.7983], ["Al", 0.3128, 0.5651, 0.5271], ["O", 0.61, 0.3502, 0.4412], ["Al", 0.0006, 0.0273, 0.9725], ["N", 0.2022, 0.8003, 0.7851], ["O", 0.3252, 0.6668, 0.4187], ["O", 0.9174, 0.1487, 0.9521], ["Sn", 0.4474, 0.3559, 0.6515], ["N", 0.0722, 0.9976, 0.668], ["Al", 0.687, 0.3451, 0.3055], ["O", 0.4215, 0.0189, 0.353], ["Al", 0.9427, 0.3642, 0.269], ["Al", 0.2669, 0.1417, 0.6008], ["Al", 0.1135, 0.2288, 0.4259], ["Al", 0.0092, 0.6934, 0.48], ["Sn", 0.2091, 0.7598, 0.3316], ["O", 0.2883, 0.285, 0.67], ["Sn", 0.1269, 0.3756, 0.686], ["Sn", 0.4753, 0.7159, 0.9763], ["O", 0.1974, 0.8864, 0.453], ["Al", 0.5569, 0.0004, 0.962], ["Sn", 0.0524, 0.2832, 0.9833], ["O", 0.9624, 0.8989, 0.912], ["Al", 0.1202, 0.4709, 0.4036], ["O", 0.598, 0.5958, 0.9473], ["O", 0.2559, 0.1659, 0.4503], ["Sn", 0.5735, 0.3108, 0.8751], ["O", 0.948, 0.2386, 0.1974], ["N", 0.8441, 0.829, 0.7273], ["O", 0.2429, 0.0816, 0.2103], ["O", 0.9984, 0.3749, 0.4168], ["Sn", 0.4925, 0.9219, 0.2137], ["Al", 0.5467, 0.8029, 0.6583], ["N", 0.8042, 0.2293, 0.4923], ["N", 0.4977, 0.4416, 0.7887], ["O", 0.5381, 0.7178, 0.7795], ["O", 0.3967, 0.2474, 0.2656], ["Sn", 0.5338, 0.2167, 0.1553], ["Sn", 0.5054, 0.9801, 0.4966], ["N", 0.61, 0.8922, 0.3538], ["O", 0.2704, 0.3982, 0.1066], ["O", 0.4056, 0.0767, 0.6116], ["N", 0.5994, 0.9591, 0.658], ["O", 0.1102, 0.8426, 0.2178], ["N", 0.5908, 0.1368, 0.8693], ["N", 0.5083, 0.0556, 0.1044], ["Al", 0.3235, 0.1251, 0.3224], ["Sn", 0.5883, 0.5031, 0.0969], ["N", 0.9575, 0.4131, 0.6687], ["O", 0.305, 0.6539, 0.646], ["O", 0.5742, 0.4225, 0.2515], ["N", 0.2001, 0.0075, 0.6712], ["O", 0.3775, 0.7995, 0.2566], ["N", 0.4525, 0.6127, 0.126], ["Sn", 0.8492, 0.4361, 0.8007], ["Sn", 0.789, 0.6796, 0.6567], ["Al", 0.0525, 0.5607, 0.8992], ["Sn", 0.6546, 0.7286, 0.3979], ["N", 0.8356, 0.9841, 0.2507], ["Sn", 0.2926, 0.554, 0.0538], ["O", 0.831, 0.9696, 0.4902], ["Al", 0.2555, 0.6439, 0.787], ["O", 0.3717, 0.481, 0.3159], ["O", 0.0788, 0.754, 0.5994], ["N", 0.5618, 0.2284, 0.6564], ["O", 0.0937, 0.2194, 0.5825], ["N", 0.0881, 0.6219, 0.3664], ["N", 0.7316, 0.5461, 0.7447], ["O", 0.9459, 0.6913, 0.1585], ["Sn", 0.0278, 0.9706, 0.4818], ["O", 0.0207, 0.02, 0.1205], ["Al", 0.9522, 0.0949, 0.2375], ["Al", 0.7347, 0.0016, 0.3709], ["Al", 0.6344, 0.2269, 0.5236], ["Sn", 0.912, 0.8307, 0.2473], ["O", 0.1181, 0.586, 0.0297], ["N", 0.8406, 0.1894, 0.4119], ["O", 0.2322, 0.6333, 0.202], ["Al", 0.8448, 0.5721, 0.2119], ["Sn", 0.7706, 0.133, 0.8634], ["N", 0.8528, 0.1117, 0.7109], ["Al", 0.3041, 0.3673, 0.2461], ["O", 0.9652, 0.4391, 0.9245], ["O", 0.7154, 0.972, 0.9227], ["Al", 0.515, 0.0824, 0.729], ["O", 0.4362, 0.9904, 0.8414], ["O", 0.4221, 0.842, 0.5759], ["O", 0.8089, 0.4292, 0.3008], ["Al", 0.0083, 0.1482, 0.6974], ["Sn", 0.1859, 0.9622, 0.1166], ["O", 0.1901, 0.4721, 0.5396], ["Al", 0.4021, 0.637, 0.2768], ["O", 0.1639, 0.5173, 0.7975], ["N", 0.0345, 0.1032, 0.3739], ["Sn", 0.2681, 0.9485, 0.8575], ["O", 0.5386, 0.6135, 0.3577], ["O", 0.2965, 0.8827, 0.0177], ["Sn", 0.7737, 0.9703, 0.649], ["O", 0.9849, 0.4894, 0.2011], ["Sn", 0.0226, 0.8196, 0.7603], ["O", 0.9777, 0.6667, 0.8288], ["O", 0.7479, 0.5442, 0.1086], ["O", 0.1501, 0.0404, 0.9474], ["Al", 0.5856, 0.5723, 0.8007], ["N", 0.5433, 0.344, 0.0393], ["Sn", 0.8572, 0.4367, 0.5264], ["Al", 0.077, 0.6089, 0.179], ["O", 0.9751, 0.8227, 0.4085], ["O", 0.6347, 0.0949, 0.452], ["O", 0.4346, 0.4731, 0.5275], ["Sn", 0.2499, 0.8294, 0.6102], ["O", 0.8913, 0.6194, 0.5324], ["N", 0.342, 0.6328, 0.9105], ["N", 0.6521, 0.7301, 0.5666], ["O", 0.794, 0.693, 0.3055], ["Sn", 0.7999, 0.8122, 0.9269]]}, "structure_after_r2scan": {"lattice_angstrom": [[11.865, -0.064, 0.327], [-0.064, 11.497, 0.103], [0.327, 0.103, 12.074]], "sites_fractional": [["O", 0.6753, 0.2128, 0.2435], ["O", 0.7497, 0.3144, 0.8671], ["O", 0.1833, 0.345, 0.3417], ["O", 0.5576, 0.8623, 0.9438], ["Al", 0.5038, 0.4618, 0.3845], ["O", 0.0757, 0.2413, 0.787], ["Al", 0.3122, 0.5631, 0.5304], ["O", 0.605, 0.3511, 0.4347], ["Al", 0.0013, 0.0238, 0.9776], ["N", 0.1986, 0.7983, 0.7842], ["O", 0.3228, 0.6615, 0.4202], ["O", 0.9265, 0.1519, 0.9509], ["Sn", 0.446, 0.3563, 0.6576], ["N", 0.0721, 0.996, 0.6613], ["Al", 0.6825, 0.3478, 0.2994], ["O", 0.4333, 0.0091, 0.3495], ["Al", 0.9407, 0.3713, 0.2739], ["Al", 0.2771, 0.137, 0.5927], ["Al", 0.1253, 0.2198, 0.425], ["Al", 0.0087, 0.6947, 0.4945], ["Sn", 0.2029, 0.7495, 0.3313], ["O", 0.2885, 0.2822, 0.6593], ["Sn", 0.1263, 0.3757, 0.6781], ["Sn", 0.4696, 0.7227, 0.9711], ["O", 0.1941, 0.8784, 0.4547], ["Al", 0.5857, 0.007, 0.9724], ["Sn", 0.0592, 0.2797, 0.965], ["O", 0.964, 0.8969, 0.9114], ["Al", 0.1208, 0.4719, 0.4092], ["O", 0.5912, 0.5969, 0.9453], ["O", 0.2608, 0.1542, 0.4462], ["Sn", 0.5716, 0.3016, 0.8789], ["O", 0.9554, 0.2435, 0.2066], ["N", 0.8387, 0.8311, 0.735], ["O", 0.2517, 0.0738, 0.2113], ["O", 0.9905, 0.3905, 0.4141], ["Sn", 0.5136, 0.9027, 0.2196], ["Al", 0.5399, 0.7973, 0.6575], ["N", 0.7986, 0.2331, 0.4942], ["N", 0.4905, 0.4316, 0.7973], ["O", 0.5228, 0.7042, 0.771], ["O", 0.3992, 0.2425, 0.2652], ["Sn", 0.5393, 0.2113, 0.1551], ["Sn", 0.5102, 0.9761, 0.493], ["N", 0.6224, 0.8907, 0.3779], ["O", 0.2764, 0.396, 0.1155], ["O", 0.4156, 0.0819, 0.593], ["N", 0.5961, 0.9555, 0.6591], ["O", 0.1062, 0.8479, 0.2284], ["N", 0.5999, 0.1265, 0.8607], ["N", 0.5231, 0.0473, 0.1079], ["Al", 0.3314, 0.1103, 0.3197], ["Sn", 0.5845, 0.5082, 0.0951], ["N", 0.9577, 0.4155, 0.6688], ["O", 0.3021, 0.6494, 0.6478], ["O", 0.573, 0.4269, 0.2491], ["N", 0.1978, 0.0059, 0.6623], ["O", 0.3563, 0.7927, 0.2562], ["N", 0.4474, 0.6196, 0.126], ["Sn", 0.8497, 0.4424, 0.8008], ["Sn", 0.779, 0.6838, 0.6636], ["Al", 0.0516, 0.5547, 0.8897], ["Sn", 0.6601, 0.7235, 0.408], ["N", 0.846, 0.9857, 0.2674], ["Sn", 0.2894, 0.556, 0.0608], ["O", 0.8333, 0.9764, 0.5028], ["Al", 0.2601, 0.6424, 0.7911], ["O", 0.3742, 0.4825, 0.3145], ["O", 0.075, 0.7528, 0.6088], ["N", 0.5641, 0.2323, 0.6582], ["O", 0.0903, 0.2257, 0.5741], ["N", 0.088, 0.6228, 0.387], ["N", 0.726, 0.543, 0.7506], ["O", 0.9413, 0.7031, 0.1531], ["Sn", 0.0317, 0.9695, 0.4829], ["O", 0.0259, 0.0231, 0.1208], ["Al", 0.9621, 0.0971, 0.243], ["Al", 0.7434, 0.9983, 0.3863], ["Al", 0.6263, 0.2303, 0.521], ["Sn", 0.9224, 0.8312, 0.2606], ["O", 0.1148, 0.5808, 0.0122], ["N", 0.8455, 0.2035, 0.4164], ["O", 0.2016, 0.6289, 0.1921], ["Al", 0.8369, 0.5751, 0.2128], ["Sn", 0.7822, 0.1389, 0.8655], ["N", 0.8569, 0.1136, 0.7132], ["Al", 0.3081, 0.3653, 0.2504], ["O", 0.9619, 0.4321, 0.9174], ["O", 0.7424, 0.9896, 0.9541], ["Al", 0.5118, 0.0825, 0.7238], ["O", 0.398, 0.0382, 0.8172], ["O", 0.4206, 0.8398, 0.5786], ["O", 0.8037, 0.4323, 0.3001], ["Al", 0.0106, 0.1474, 0.6896], ["Sn", 0.1896, 0.9614, 0.1172], ["O", 0.1898, 0.4683, 0.5391], ["Al", 0.4102, 0.6444, 0.2826], ["O", 0.1653, 0.5125, 0.7926], ["N", 0.0415, 0.1017, 0.3729], ["Sn", 0.2592, 0.9521, 0.8512], ["O", 0.5401, 0.617, 0.3588], ["O", 0.2901, 0.8824, 0.0073], ["Sn", 0.7688, 0.9747, 0.6569], ["O", 0.9755, 0.4974, 0.1967], ["Sn", 0.0191, 0.8187, 0.7619], ["O", 0.9713, 0.6607, 0.8289], ["O", 0.7391, 0.5607, 0.1147], ["O", 0.1476, 0.0443, 0.9434], ["Al", 0.5774, 0.5662, 0.8047], ["N", 0.5521, 0.3426, 0.0399], ["Sn", 0.8597, 0.4398, 0.5341], ["Al", 0.0629, 0.612, 0.1473], ["O", 0.9694, 0.8215, 0.4211], ["O", 0.6393, 0.0985, 0.4539], ["O", 0.4315, 0.4683, 0.5274], ["Sn", 0.2468, 0.8274, 0.608], ["O", 0.8857, 0.6227, 0.5444], ["N", 0.3391, 0.6316, 0.9148], ["N", 0.6472, 0.7172, 0.5723], ["O", 0.7996, 0.6901, 0.3139], ["Sn", 0.796, 0.8136, 0.9337]]}, "run_times": ["r²SCAN and HSE06 on the channel's crystal in our DFT code (8 atoms): 26 s on 16 vCPUs (Intel Xeon).", "melt, quench and vibrations of the glass with PET-MAD, 6 runs (121 atoms): 2,800 to 3,407 s each on 4 vCPUs (AMD EPYC).", "r²SCAN relaxation of the glass in our DFT code, 6 runs (121 atoms): 227 to 427 s each on 16 vCPUs (AMD EPYC).", "levels of the glass in our DFT code, once with HSE06 and twice with dielectric-dependent PBE0, 6 runs (121 atoms): 263 to 874 s each on 16 vCPUs (AMD EPYC, Intel Xeon).", "melt and quench of the insulator on the channel with PET-MAD, 10 runs (238 atoms): 907 to 1,417 s each on 16 vCPUs (AMD EPYC).", "r²SCAN relaxation of the stack in our DFT code, 10 runs (238 atoms): 168 to 496 s each on 16 vCPUs (AMD EPYC, Intel Xeon)."]}